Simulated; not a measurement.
{"material": "amorphous TiO₂ on Si₃Ge", "family": "amorphous insulators on silicon, germanium and other cubic channels", "design": {"channel": "Si3Ge", "host": "Ti", "guest": null, "share": 0.2, "nitrogen": 0}, "what": "one periodic stack of amorphous TiO₂ and Si₃Ge(001), with two interfaces", "formula": "Ti39Ge24O94Si64", "method": "A stack is periodic, with two abrupt interfaces on Si₃Ge(001), and has no native oxide, interlayer, hydrogen or fixed charge. The insulator has just enough extra anions to take the electrons of the faces' cut bonds. The channel is an unstrained, ordered cell of eight atoms, and not a random alloy. The insulator was melted and quenched between the faces by the learned potential PET-MAD, with every mass set to 25 u, under restraints that keep the channel whole, its back bonds free of anions, the anions apart and the film unpolarised. Then r²SCAN relaxed it for up to about eight steps at one k-point, with the channel's inner planes held, and lined up the two sides by the potentials at their atoms. The insulator's edges are medians over 6 cells of the glass alone, which PET-MAD quenched and r²SCAN relaxed. They are from PBE0 with 1/ε∞ of exact exchange, in one snapshot of PET-MAD's zero-point and 300 K vibrations. The channel's edges are HSE06's at r²SCAN's lattice, with the valence edge raised as spin–orbit coupling raises r²SCAN's. The code is our DFT code, but for the channel's lattice and spin–orbit shift and the glass's ε∞, which are VASP's.", "check_against_measurements": {"summary": "This method failed its check, against internal photoemission from one group on 12 channels and photoemission from seven groups on silicon. Between channels, a change in the insulator's conduction edge over the channel's valence edge was 0.68 eV off (root mean square), where 0.5 was allowed and predicting no change gives 0.70. A change of insulator was 0.69 eV off for electrons, against 0.64, and 0.87 for holes, against 0.92. Without silica, both were about twice as far off as predicting no change. Against internal photoemission, the conduction edges of insulators other than silica lay 0.5 eV too low on silicon, on average, and 0.5 eV too high on germanium. Barriers for holes were 0.7 eV too high on average, and Al₂O₃'s and HfO₂'s on silicon 0.9 to 2.3 eV too high. Nine of the alloy channels weren't compared, SiGe among them. The channel's gap, which the barrier for electrons subtracts, is unchecked, as are the density, the permittivity and the bonds.", "properties": {}}, "caveats": ["The potential feels no long-range field, and it sets where the ions near the interface end up, and so the interface's dipole. Melting eight pairs again in r²SCAN moved their mean barriers by up to 0.7 eV, and the standard errors leave that out.", "A stack has a gap if r²SCAN gives it over 0.3 eV at its one k-point. The others are averaged in, and the mean is unsound if they are the majority.", "By our own rule, a cell is partly crystallised if its cations' strongest Bragg peak is over half a perfect crystal's. Glassy ones have 0.15 to 0.4 of it, and some lie between.", "The hybrid's gaps of these glasses can miss those of real films by about 2 eV either way. Silica's is 9.9 eV against a measured 8.9 (Afanas'ev and Stesmans, 2000)."], "against_photoemission": "This very pair wasn't compared. In the check's TiO₂ on Si, the barrier for holes is 1.13 eV above one group's measured value. This design may miss by another amount.", "this_stack": {"electron_barrier_ev": 0.348, "hole_barrier_ev": 3.396, "r2scan_gap_at_one_k_point_ev": 0.406}, "mean_of_all_stacks": {"electron_barrier_ev": null, "hole_barrier_ev": null, "percent_with_a_gap": 40.0}, "partly_crystallised": false, "strongest_bragg_peak_of_the_cations": 0.375, "mean_atom_of_the_channel_faces": {"bonds_to_insulator_anions": 2.0, "bonds_to_insulator_cations": 0.0, "bonds_along_the_face": 0.0, "share_with_under_four_bonds": 0.0}, "largest_force_left_ev_angstrom": 0.079, "quench_ps": 14.4, "structure_from_learned_potential": {"lattice_angstrom": [[10.99, 0.0, 0.0], [0.0, 10.99, 0.0], [0.0, 0.0, 30.86]], "sites_fractional": [["Si", 0.0376, 0.0172, 0.4487], ["Si", 0.2311, 0.2355, 0.4472], ["Si", 0.0338, 0.5208, 0.4435], ["Si", 0.2296, 0.7347, 0.4402], ["Si", 0.5212, 0.0314, 0.4549], ["Si", 0.7338, 0.2312, 0.4461], ["Si", 0.515, 0.5281, 0.4487], ["Si", 0.7269, 0.7267, 0.4483], ["Ge", 0.1287, 0.3731, 0.3996], ["Si", 0.3797, 0.1292, 0.4055], ["Ge", 0.1221, 0.8767, 0.3977], ["Si", 0.3807, 0.6306, 0.4008], ["Ge", 0.6201, 0.3762, 0.4047], ["Si", 0.8821, 0.1226, 0.4058], ["Ge", 0.6181, 0.8762, 0.4073], ["Si", 0.8767, 0.6262, 0.4043], ["Si", 0.9979, 0.2478, 0.3572], ["Ge", 0.2572, 0.0045, 0.3568], ["Si", 0.9946, 0.7485, 0.3561], ["Ge", 0.2561, 0.5022, 0.3558], ["Si", 0.4986, 0.2511, 0.3578], ["Ge", 0.7519, 0.9986, 0.3596], ["Si", 0.5015, 0.7553, 0.3569], ["Ge", 0.7518, 0.4998, 0.3582], ["Si", 0.1236, 0.1264, 0.3116], ["Si", 0.3764, 0.3736, 0.3116], ["Si", 0.1236, 0.6264, 0.3116], ["Si", 0.3764, 0.8736, 0.3116], ["Si", 0.6236, 0.1264, 0.3116], ["Si", 0.8764, 0.3736, 0.3116], ["Si", 0.6236, 0.6264, 0.3116], ["Si", 0.8764, 0.8736, 0.3116], ["Si", 0.9986, 0.0014, 0.2681], ["Si", 0.2514, 0.2486, 0.2681], ["Si", 0.9986, 0.5014, 0.2681], ["Si", 0.2514, 0.7486, 0.2681], ["Si", 0.4986, 0.0014, 0.2681], ["Si", 0.7514, 0.2486, 0.2681], ["Si", 0.4986, 0.5014, 0.2681], ["Si", 0.7514, 0.7486, 0.2681], ["Ge", 0.1236, 0.3736, 0.2236], ["Si", 0.3764, 0.1264, 0.2236], ["Ge", 0.1236, 0.8736, 0.2236], ["Si", 0.3764, 0.6264, 0.2236], ["Ge", 0.6236, 0.3736, 0.2236], ["Si", 0.8764, 0.1264, 0.2236], ["Ge", 0.6236, 0.8736, 0.2236], ["Si", 0.8764, 0.6264, 0.2236], ["Si", 0.9986, 0.2486, 0.1781], ["Ge", 0.2514, 0.0014, 0.1781], ["Si", 0.9986, 0.7486, 0.1781], ["Ge", 0.2514, 0.5014, 0.1781], ["Si", 0.4986, 0.2486, 0.1781], ["Ge", 0.7514, 0.0014, 0.1781], ["Si", 0.4986, 0.7486, 0.1781], ["Ge", 0.7514, 0.5014, 0.1781], ["Si", 0.1236, 0.1264, 0.1336], ["Si", 0.3764, 0.3736, 0.1336], ["Si", 0.1236, 0.6264, 0.1336], ["Si", 0.3764, 0.8736, 0.1336], ["Si", 0.6236, 0.1264, 0.1336], ["Si", 0.8764, 0.3736, 0.1336], ["Si", 0.6236, 0.6264, 0.1336], ["Si", 0.8764, 0.8736, 0.1336], ["Si", 0.9948, 0.0026, 0.0917], ["Si", 0.2539, 0.2483, 0.0897], ["Si", 0.9947, 0.5026, 0.0922], ["Si", 0.2512, 0.7521, 0.0901], ["Si", 0.4982, 0.9986, 0.0876], ["Si", 0.7464, 0.2563, 0.0914], ["Si", 0.4964, 0.502, 0.0885], ["Si", 0.7448, 0.7565, 0.0891], ["Ge", 0.115, 0.371, 0.0501], ["Si", 0.3787, 0.1277, 0.0428], ["Ge", 0.1127, 0.8705, 0.0484], ["Si", 0.3787, 0.6359, 0.0443], ["Ge", 0.6177, 0.3689, 0.0437], ["Si", 0.8765, 0.1372, 0.0505], ["Ge", 0.614, 0.8683, 0.0389], ["Si", 0.8771, 0.6333, 0.0493], ["Si", 0.0154, 0.2326, 0.0031], ["Ge", 0.2189, 0.0168, 0.0049], ["Si", 0.0133, 0.7291, 0.0016], ["Ge", 0.2205, 0.5232, 0.0098], ["Si", 0.5203, 0.2262, 0.9956], ["Ge", 0.7384, 0.0296, 0.0059], ["Si", 0.5134, 0.7181, 0.9897], ["Ge", 0.7396, 0.5208, 0.0056], ["O", 0.1342, 0.6276, 0.4554], ["O", 0.2456, 0.6168, 0.7466], ["O", 0.7228, 0.9405, 0.6304], ["Ti", 0.78, 0.2936, 0.6867], ["O", 0.9332, 0.8471, 0.6619], ["O", 0.635, 0.2136, 0.6569], ["O", 0.5078, 0.5413, 0.7256], ["O", 0.0408, 0.5495, 0.6087], ["Ti", 0.8899, 0.3974, 0.9204], ["O", 0.2395, 0.5334, 0.6605], ["O", 0.1725, 0.8328, 0.7172], ["O", 0.3807, 0.2694, 0.6608], ["Ti", 0.4299, 0.6784, 0.883], ["O", 0.5166, 0.9419, 0.8692], ["Ti", 0.6705, 0.0549, 0.6754], ["O", 0.1332, 0.1283, 0.459], ["O", 0.8183, 0.8325, 0.8296], ["O", 0.0126, 0.5991, 0.6993], ["O", 0.7169, 0.6831, 0.7725], ["O", 0.0191, 0.4314, 0.883], ["O", 0.2639, 0.033, 0.8711], ["O", 0.6919, 0.4076, 0.7199], ["O", 0.1709, 0.7515, 0.6435], ["O", 0.3199, 0.9197, 0.7886], ["O", 0.2641, 0.4435, 0.9632], ["Ti", 0.3798, 0.0934, 0.6665], ["O", 0.6342, 0.4735, 0.8114], ["Ti", 0.6162, 0.5462, 0.6811], ["O", 0.2498, 0.3062, 0.8864], ["O", 0.7854, 0.6293, 0.693], ["O", 0.8468, 0.1316, 0.654], ["Ti", 0.1735, 0.6559, 0.6968], ["O", 0.0227, 0.8992, 0.8827], ["O", 0.4301, 0.5216, 0.9019], ["O", 0.4702, 0.8719, 0.5872], ["O", 0.145, 0.7473, 0.5602], ["O", 0.5902, 0.698, 0.6518], ["O", 0.8454, 0.0121, 0.9629], ["Ti", 0.1148, 0.914, 0.6603], ["Ti", 0.2859, 0.5226, 0.7932], ["O", 0.4513, 0.1199, 0.6046], ["Ti", 0.3412, 0.2363, 0.7657], ["O", 0.012, 0.4466, 0.4879], ["O", 0.5133, 0.0135, 0.6856], ["Ti", 0.7487, 0.847, 0.7672], ["O", 0.7168, 0.2044, 0.8123], ["O", 0.2927, 0.7862, 0.8839], ["O", 0.0552, 0.6918, 0.8328], ["Ti", 0.803, 0.7329, 0.5494], ["O", 0.8346, 0.5679, 0.8628], ["Ti", 0.2047, 0.6327, 0.5974], ["O", 0.7238, 0.879, 0.7106], ["O", 0.6216, 0.6202, 0.9893], ["Ti", 0.3306, 0.418, 0.5286], ["O", 0.0771, 0.9519, 0.7943], ["Ti", 0.2484, 0.3649, 0.6745], ["O", 0.193, 0.4985, 0.5511], ["O", 0.3547, 0.6214, 0.8304], ["Ti", 0.8769, 0.0031, 0.604], ["Ti", 0.0101, 0.4866, 0.546], ["O", 0.3697, 0.6348, 0.5905], ["O", 0.2651, 0.9871, 0.6509], ["Ti", 0.9114, 0.5585, 0.6452], ["O", 0.7167, 0.1209, 0.7287], ["Ti", 0.8255, 0.1791, 0.8567], ["O", 0.0349, 0.94, 0.494], ["Ti", 0.782, 0.7966, 0.658], ["O", 0.634, 0.1269, 0.4586], ["Ti", 0.5249, 0.2975, 0.6127], ["O", 0.2563, 0.9876, 0.5523], ["O", 0.784, 0.2863, 0.4912], ["Ti", 0.389, 0.9964, 0.8347], ["Ti", 0.4188, 0.0071, 0.5613], ["O", 0.2169, 0.2136, 0.804], ["Ti", 0.7039, 0.61, 0.8289], ["O", 0.8214, 0.67, 0.6155], ["O", 0.1134, 0.6285, 0.9872], ["O", 0.2537, 0.3537, 0.7318], ["O", 0.9537, 0.7901, 0.9594], ["O", 0.8382, 0.1121, 0.5627], ["O", 0.646, 0.9574, 0.795], ["Ti", 0.3571, 0.3848, 0.922], ["O", 0.4424, 0.4925, 0.4927], ["O", 0.1406, 0.4522, 0.8161], ["Ti", 0.8873, 0.6343, 0.7422], ["O", 0.4621, 0.7407, 0.9423], ["O", 0.7835, 0.2942, 0.8953], ["Ti", 0.5162, 0.7164, 0.5976], ["O", 0.911, 0.5233, 0.7835], ["O", 0.881, 0.868, 0.5705], ["O", 0.0379, 0.0312, 0.6241], ["O", 0.4616, 0.2841, 0.9526], ["O", 0.6392, 0.6957, 0.5607], ["O", 0.9584, 0.3003, 0.9617], ["Ti", 0.1327, 0.2971, 0.8456], ["Ti", 0.989, 0.5415, 0.8367], ["Ti", 0.5576, 0.4188, 0.7618], ["O", 0.5585, 0.447, 0.6404], ["O", 0.5914, 0.7097, 0.8567], ["O", 0.3074, 0.1043, 0.7277], ["O", 0.9234, 0.36, 0.5659], ["Ti", 0.8776, 0.9006, 0.9227], ["O", 0.5215, 0.2544, 0.7485], ["Ti", 0.6723, 0.8942, 0.8634], ["O", 0.9051, 0.6092, 0.5374], ["Ti", 0.1661, 0.8751, 0.5247], ["O", 0.7865, 0.0261, 0.8767], ["O", 0.9216, 0.7877, 0.7601], ["O", 0.235, 0.9376, 0.9556], ["Ti", 0.7961, 0.2655, 0.5494], ["O", 0.0777, 0.0376, 0.7067], ["O", 0.811, 0.5006, 0.9551], ["O", 0.2767, 0.2975, 0.4923], ["O", 0.1152, 0.1334, 0.9878], ["Ti", 0.196, 0.965, 0.7521], ["O", 0.8317, 0.4149, 0.6493], ["O", 0.6486, 0.2945, 0.5739], ["Ti", 0.1976, 0.9075, 0.9], ["O", 0.7336, 0.8287, 0.9134], ["O", 0.6261, 0.6211, 0.4606], ["O", 0.9875, 0.2063, 0.8488], ["Ti", 0.9894, 0.8405, 0.8233], ["O", 0.6266, 0.1307, 0.9829], ["O", 0.78, 0.7834, 0.4924], ["Ti", 0.6163, 0.128, 0.7767], ["O", 0.9251, 0.2649, 0.7127], ["O", 0.4783, 0.0136, 0.5049], ["O", 0.4046, 0.353, 0.5736], ["O", 0.453, 0.1271, 0.8073], ["O", 0.2678, 0.8116, 0.4834], ["O", 0.402, 0.3998, 0.7921], ["Ti", 0.0077, 0.1622, 0.6755], ["O", 0.1206, 0.2749, 0.6569]]}, "structure_after_r2scan": {"lattice_angstrom": [[10.99, 0.0, 0.0], [0.0, 10.99, 0.0], [0.0, 0.0, 30.86]], "sites_fractional": [["Si", 0.0376, 0.0147, 0.4461], ["Si", 0.2315, 0.2317, 0.444], ["Si", 0.0335, 0.5187, 0.4409], ["Si", 0.2289, 0.7315, 0.4379], ["Si", 0.5219, 0.0282, 0.4511], ["Si", 0.7332, 0.227, 0.4434], ["Si", 0.5143, 0.5259, 0.4462], ["Si", 0.7267, 0.7223, 0.4459], ["Ge", 0.1285, 0.3714, 0.398], ["Si", 0.3806, 0.1271, 0.404], ["Ge", 0.122, 0.8744, 0.3962], ["Si", 0.3809, 0.6293, 0.3997], ["Ge", 0.6195, 0.3736, 0.4037], ["Si", 0.8822, 0.1205, 0.4046], ["Ge", 0.6191, 0.8735, 0.406], ["Si", 0.8766, 0.6241, 0.4033], ["Si", 0.9971, 0.2462, 0.3561], ["Ge", 0.2569, 0.0039, 0.3557], ["Si", 0.9935, 0.7469, 0.3552], ["Ge", 0.2558, 0.502, 0.3548], ["Si", 0.4982, 0.2499, 0.3566], ["Ge", 0.7518, 0.9984, 0.3583], ["Si", 0.501, 0.7541, 0.3559], ["Ge", 0.751, 0.4991, 0.3572], ["Si", 0.1236, 0.1264, 0.3116], ["Si", 0.3764, 0.3736, 0.3116], ["Si", 0.1236, 0.6264, 0.3116], ["Si", 0.3764, 0.8736, 0.3116], ["Si", 0.6236, 0.1264, 0.3116], ["Si", 0.8764, 0.3736, 0.3116], ["Si", 0.6236, 0.6264, 0.3116], ["Si", 0.8764, 0.8736, 0.3116], ["Si", 0.9986, 0.0014, 0.2681], ["Si", 0.2514, 0.2486, 0.2681], ["Si", 0.9986, 0.5014, 0.2681], ["Si", 0.2514, 0.7486, 0.2681], ["Si", 0.4986, 0.0014, 0.2681], ["Si", 0.7514, 0.2486, 0.2681], ["Si", 0.4986, 0.5014, 0.2681], ["Si", 0.7514, 0.7486, 0.2681], ["Ge", 0.1236, 0.3736, 0.2236], ["Si", 0.3764, 0.1264, 0.2236], ["Ge", 0.1236, 0.8736, 0.2236], ["Si", 0.3764, 0.6264, 0.2236], ["Ge", 0.6236, 0.3736, 0.2236], ["Si", 0.8764, 0.1264, 0.2236], ["Ge", 0.6236, 0.8736, 0.2236], ["Si", 0.8764, 0.6264, 0.2236], ["Si", 0.9986, 0.2486, 0.1781], ["Ge", 0.2514, 0.0014, 0.1781], ["Si", 0.9986, 0.7486, 0.1781], ["Ge", 0.2514, 0.5014, 0.1781], ["Si", 0.4986, 0.2486, 0.1781], ["Ge", 0.7514, 0.0014, 0.1781], ["Si", 0.4986, 0.7486, 0.1781], ["Ge", 0.7514, 0.5014, 0.1781], ["Si", 0.1236, 0.1264, 0.1336], ["Si", 0.3764, 0.3736, 0.1336], ["Si", 0.1236, 0.6264, 0.1336], ["Si", 0.3764, 0.8736, 0.1336], ["Si", 0.6236, 0.1264, 0.1336], ["Si", 0.8764, 0.3736, 0.1336], ["Si", 0.6236, 0.6264, 0.1336], ["Si", 0.8764, 0.8736, 0.1336], ["Si", 0.9964, 0.0009, 0.0916], ["Si", 0.2535, 0.2487, 0.0895], ["Si", 0.9953, 0.5013, 0.0916], ["Si", 0.2525, 0.7511, 0.0897], ["Si", 0.4989, 0.9977, 0.0872], ["Si", 0.7475, 0.2557, 0.0912], ["Si", 0.4976, 0.5015, 0.0882], ["Si", 0.7458, 0.7552, 0.0886], ["Ge", 0.1163, 0.3711, 0.0484], ["Si", 0.3796, 0.1278, 0.0426], ["Ge", 0.1154, 0.8706, 0.0474], ["Si", 0.3802, 0.634, 0.043], ["Ge", 0.6205, 0.3703, 0.0428], ["Si", 0.8776, 0.135, 0.0502], ["Ge", 0.6163, 0.8684, 0.0374], ["Si", 0.8771, 0.6314, 0.0481], ["Si", 0.018, 0.2271, 0.0034], ["Ge", 0.2234, 0.0157, 0.0043], ["Si", 0.0148, 0.7286, 0.0018], ["Ge", 0.2215, 0.5241, 0.0082], ["Si", 0.5213, 0.2268, 0.9962], ["Ge", 0.7383, 0.0321, 0.0051], ["Si", 0.5169, 0.7167, 0.9894], ["Ge", 0.7405, 0.5209, 0.0036], ["O", 0.1332, 0.6252, 0.4537], ["O", 0.2446, 0.6012, 0.7443], ["O", 0.7246, 0.9279, 0.6274], ["Ti", 0.778, 0.2793, 0.6833], ["O", 0.9364, 0.8292, 0.66], ["O", 0.6346, 0.1993, 0.6534], ["O", 0.509, 0.5314, 0.7211], ["O", 0.0394, 0.5398, 0.6055], ["Ti", 0.8911, 0.3855, 0.9206], ["O", 0.2387, 0.5177, 0.6572], ["O", 0.1756, 0.8186, 0.7141], ["O", 0.3778, 0.2538, 0.656], ["Ti", 0.435, 0.6799, 0.8838], ["O", 0.5208, 0.9345, 0.8658], ["Ti", 0.669, 0.0409, 0.6721], ["O", 0.133, 0.1259, 0.4564], ["O", 0.8218, 0.8301, 0.8261], ["O", 0.0142, 0.5864, 0.6958], ["O", 0.7177, 0.6721, 0.7704], ["O", 0.0136, 0.4264, 0.881], ["O", 0.2639, 0.0304, 0.8671], ["O", 0.6909, 0.3938, 0.7168], ["O", 0.172, 0.7378, 0.6409], ["O", 0.3216, 0.9057, 0.7857], ["O", 0.2582, 0.4477, 0.9592], ["Ti", 0.3781, 0.0782, 0.6626], ["O", 0.6277, 0.4628, 0.8078], ["Ti", 0.6176, 0.5338, 0.6769], ["O", 0.2549, 0.306, 0.8838], ["O", 0.7863, 0.6151, 0.6906], ["O", 0.8469, 0.1189, 0.6501], ["Ti", 0.1762, 0.6402, 0.6936], ["O", 0.0253, 0.8954, 0.8809], ["O", 0.4344, 0.5219, 0.9011], ["O", 0.4719, 0.8599, 0.5829], ["O", 0.1446, 0.7379, 0.5571], ["O", 0.5918, 0.686, 0.6481], ["O", 0.8413, 0.0137, 0.96], ["Ti", 0.1118, 0.8992, 0.6576], ["Ti", 0.287, 0.5215, 0.7938], ["O", 0.4534, 0.1079, 0.6003], ["Ti", 0.3395, 0.2253, 0.762], ["O", 0.0114, 0.4407, 0.4848], ["O", 0.5128, 0.9969, 0.6803], ["Ti", 0.7528, 0.835, 0.7645], ["O", 0.7195, 0.1967, 0.8082], ["O", 0.299, 0.7914, 0.8801], ["O", 0.0566, 0.6838, 0.8316], ["Ti", 0.8012, 0.7212, 0.5463], ["O", 0.8314, 0.5675, 0.8566], ["Ti", 0.2043, 0.6231, 0.5933], ["O", 0.7262, 0.8665, 0.7077], ["O", 0.6238, 0.6179, 0.9839], ["Ti", 0.3313, 0.4115, 0.5256], ["O", 0.0789, 0.9397, 0.7908], ["Ti", 0.2442, 0.3477, 0.6689], ["O", 0.1917, 0.4891, 0.5481], ["O", 0.3617, 0.6188, 0.8292], ["Ti", 0.8761, 0.9936, 0.5999], ["Ti", 0.0093, 0.4756, 0.5428], ["O", 0.3701, 0.6231, 0.5865], ["O", 0.264, 0.9736, 0.6469], ["Ti", 0.9115, 0.546, 0.6426], ["O", 0.7136, 0.1093, 0.7253], ["Ti", 0.8276, 0.1754, 0.8537], ["O", 0.0357, 0.9369, 0.4917], ["Ti", 0.7832, 0.784, 0.6553], ["O", 0.6339, 0.1239, 0.4576], ["Ti", 0.5231, 0.2833, 0.6084], ["O", 0.2567, 0.9807, 0.5497], ["O", 0.7861, 0.2829, 0.4884], ["Ti", 0.3888, 0.9828, 0.8324], ["Ti", 0.4197, 0.996, 0.5572], ["O", 0.2193, 0.207, 0.8018], ["Ti", 0.6952, 0.6005, 0.826], ["O", 0.8203, 0.6566, 0.6131], ["O", 0.1153, 0.6306, 0.9854], ["O", 0.2463, 0.3289, 0.7253], ["O", 0.955, 0.7912, 0.9593], ["O", 0.8388, 0.1002, 0.5579], ["O", 0.6495, 0.9477, 0.7912], ["Ti", 0.3584, 0.3856, 0.9216], ["O", 0.441, 0.4896, 0.4905], ["O", 0.1434, 0.4451, 0.8153], ["Ti", 0.8904, 0.6215, 0.7394], ["O", 0.4643, 0.7424, 0.9413], ["O", 0.7834, 0.2878, 0.8923], ["Ti", 0.5162, 0.7044, 0.5941], ["O", 0.9202, 0.5093, 0.7796], ["O", 0.8804, 0.855, 0.5687], ["O", 0.0369, 0.0146, 0.6206], ["O", 0.4608, 0.2874, 0.9533], ["O", 0.638, 0.6797, 0.5575], ["O", 0.9598, 0.2883, 0.9604], ["Ti", 0.137, 0.2913, 0.8439], ["Ti", 0.987, 0.5343, 0.8347], ["Ti", 0.5555, 0.4082, 0.7576], ["O", 0.5593, 0.4325, 0.6373], ["O", 0.5921, 0.7054, 0.8549], ["O", 0.3089, 0.0888, 0.7244], ["O", 0.9231, 0.349, 0.5632], ["Ti", 0.8807, 0.8993, 0.9226], ["O", 0.5183, 0.2434, 0.7455], ["Ti", 0.6787, 0.8904, 0.8614], ["O", 0.9033, 0.5985, 0.5344], ["Ti", 0.1649, 0.8696, 0.5221], ["O", 0.7897, 0.0218, 0.8731], ["O", 0.9228, 0.7751, 0.757], ["O", 0.238, 0.9395, 0.9534], ["Ti", 0.7964, 0.2554, 0.546], ["O", 0.0778, 0.0229, 0.7032], ["O", 0.8131, 0.4942, 0.9526], ["O", 0.2776, 0.2924, 0.4897], ["O", 0.1176, 0.1298, 0.9865], ["Ti", 0.1992, 0.9504, 0.7489], ["O", 0.8306, 0.4014, 0.6466], ["O", 0.6484, 0.2818, 0.5704], ["Ti", 0.2002, 0.9077, 0.8986], ["O", 0.7379, 0.8247, 0.9111], ["O", 0.6261, 0.6174, 0.4587], ["O", 0.9894, 0.2012, 0.8462], ["Ti", 0.9928, 0.8342, 0.823], ["O", 0.6263, 0.1315, 0.9812], ["O", 0.7791, 0.7784, 0.4906], ["Ti", 0.6169, 0.1168, 0.7744], ["O", 0.9239, 0.2492, 0.7096], ["O", 0.4767, 0.0035, 0.5009], ["O", 0.4053, 0.3433, 0.5705], ["O", 0.4526, 0.1112, 0.8031], ["O", 0.2676, 0.8083, 0.4814], ["O", 0.3945, 0.3942, 0.7853], ["Ti", 0.0064, 0.1481, 0.6723], ["O", 0.1153, 0.2588, 0.6503]]}, "definitions": "The barrier for holes is the channel's valence edge less the insulator's, and that for electrons is the insulator's conduction edge less the channel's. By our own rule, the glass's valence edge passes over one filled level for every 20 anions, which in oxides usually puts it 0.2 to 0.7 eV under the highest, and with nitrogen can put it further. Its conduction edge passes over up to as many empty levels that are spread over fewer than ten atoms.", "notes_on_the_results": {"why_null": "Most of this design's stacks have no gap, so charge can cross their interfaces and pin the line-up. The mean barriers are left null, as are those of each stack with no gap."}, "run_times": ["r²SCAN and HSE06 on the channel's crystal in our DFT code (8 atoms): 120 s on 16 vCPUs (Intel Xeon).", "melt, quench and vibrations of the glass with PET-MAD, 6 runs (105 atoms): 1,273 to 3,228 s each on 4 vCPUs (AMD EPYC, Intel Xeon).", "r²SCAN relaxation of the glass in our DFT code, 6 runs (105 atoms): 143 to 1,404 s each on 16 vCPUs (AMD EPYC, Intel Xeon).", "levels of the glass in our DFT code, once with HSE06 and twice with dielectric-dependent PBE0, 6 runs (105 atoms): 282 to 732 s each on 16 vCPUs (AMD EPYC).", "melt and quench of the insulator on the channel with PET-MAD, 10 runs (221 atoms): 599 to 1,635 s each on 16 vCPUs (AMD EPYC, Intel Xeon).", "r²SCAN relaxation of the stack in our DFT code, 10 runs (221 atoms): 167 to 1,242 s each on 16 vCPUs (AMD EPYC, Intel Xeon)."]}